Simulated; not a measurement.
{"formula": "NbOBr2", "space_group": "C2", "property": "dielectric response", "method": {"name": "r²SCAN perturbation theory for the field, and r²SCAN+rVV10 finite displacements for the vibrations, at 0 K", "program": "dft", "known_error": "In our tests against measurements, in r²SCAN, electronic permittivities over 5, in transition metals' compounds, were typically 16% too high (12 crystals), and static ones under 20 in those compounds were 13% off (10, mostly measured at room temperature)."}, "notes": ["In our tests on crystals that have gaps under 1.5 eV and no Pb or Bi, the electronic permittivity was up to 40% off.", "The indices and the reflectance, at normal incidence, hold well below the gap and above the vibrations, and the polarisability is by Clausius and Mossotti's relation. A single permittivity is a mean over directions, and the single index and the reflectance follow from the mean electronic permittivity. The principal indices are listed lowest first, and the birefringence is their spread.", "Tensors have x along a and y in the plane of a and b, and a Born tensor is that of the atom at its site's listed position, with a row for each direction of the field. An element's sites are numbered in the structure's order.", "The listed frequencies are harmonic, at Γ and transverse, with each degenerate set given once. Stability away from Γ wasn't calculated.", "The static permittivity is for a cell that keeps its shape, so it leaves out any part from a piezoelectric strain."], "caution": "Some of these results are doubtful; see the notes after them.", "structure": {"cell": {"a": 13.946, "b": 3.874, "c": 7.015, "beta": 105.41}, "sites": [["Nb", "4c", 0.0004, 0, 0.2858], ["O", "4c", 0.001, 0.5308, 0.2789], ["Br", "4c", 0.1323, 0.0418, 0.0688], ["Br", "4c", 0.1557, 0.0362, 0.584]], "relaxed_in": "r²SCAN+rVV10", "starting_structure": "a calculated one from the Materials Project"}, "values": {"static_permittivity": 13.1, "electronic_permittivity": 5.43, "ionic_permittivity": 7.7, "refractive_index": 2.33, "principal_refractive_indices": [2.045, 2.302, 2.607], "birefringence": 0.562, "reflectance_below_the_gap": 0.159, "electronic_polarisability_Å3_per_formula_unit": 13.0, "static_permittivity_tensor": [[5.6, 0, -2.23], [0, 20.5, 0], [-2.23, 0, 13.3]], "electronic_permittivity_tensor": [[4.36, 0, -0.66], [0, 5.3, 0], [-0.66, 0, 6.62]], "born_charges_e": [{"site": "Nb", "mean": 4.88, "tensor": [[2.48, -0.12, -0.39], [-0.03, 8.34, 0.04], [-0.39, 0.39, 3.83]]}, {"site": "O", "mean": -3.23, "tensor": [[-0.8, 0.12, 0.13], [0.04, -7.64, -0.09], [0.14, -0.4, -1.26]]}, {"site": "Br1", "mean": -1.08, "tensor": [[-0.79, -0.03, 0.34], [-0.01, -0.42, 0], [0.35, -0.01, -2.05]]}, {"site": "Br2", "mean": -0.57, "tensor": [[-0.9, -0.06, -0.09], [-0.07, -0.29, -0.02], [-0.1, -0.02, -0.53]]}], "infrared_active_frequencies_cm-1": [75, 83, 91, 99, 100, 110, 133, 135, 158, 161, 179, 191, 193, 210, 227, 232, 237, 270, 293, 501, 508], "permittivity_that_each_adds": [0.0, 0.13, 0.0, 0.14, 0.01, 1.93, 0.0, 0.0, 1.07, 1.1, 0.04, 0.0, 0.02, 0.03, 0.07, 0.0, 0.0, 0.0, 0.19, 0.01, 2.96], "other_optical_frequencies_cm-1": [], "highest_polar_longitudinal_frequency_cm-1": 837}, "ground_state": {"method": "r²SCAN+rVV10", "program": "dft", "energy_above_hull_meV_per_atom": 0, "magnetic_order": "none"}, "notes_on_the_results": {"notes": ["Light that passes straight through the layers has indices of 2.302 and 2.607, which differ by 0.305. The least direct gap is only 1.24 eV in r²SCAN+rVV10, whose gaps are usually too narrow, so the electronic permittivity and the figures that grow with it may be too large. In our tests r²SCAN's ε∞ was 7% above measurement in GaAs, but 29% in Cu₂O, whose band edge has d states.", "For a field straight across the layers the static permittivity is 5.00. Of the 7.70 that the ions add to the mean permittivity, 2.96 comes from the vibration at 508 cm⁻¹ (kinetic energy 91% O), 1.93 from that at 110 cm⁻¹ (55% Nb and 42% Br) and 1.10 from that at 161 cm⁻¹ (53% Br, 23% Nb and 23% O). The lowest vibration that adds 0.1 or more is at 83 cm⁻¹ (98% Br), and adds 0.13. The polar vibrations' mean frequency, weighted by what each adds and taken over inverse squares, is 161 cm⁻¹.", "The lowest optical vibration's kinetic energy is 100% Br, and the highest one's 91% O.", "The remaining notes are on the crystal's structure and ground state.", "At its size, the gap in r²SCAN+rVV10 is typically 20 to 40% too narrow, by our tests, and can be under half the real one."]}, "run_times": {"this_property": ["r²SCAN+rVV10 finite-difference Γ-point phonons with their ground state (8 atoms, 135 k-points): 74 s on 16 vCPUs (AMD EPYC).", "r²SCAN DFPT permittivity and Born charges with their ground state (8 atoms, 135 k-points, further k-points of its own for the field's response): 33 s on 16 vCPUs (AMD EPYC).", "Together these used 29 vCPU-minutes."]}}